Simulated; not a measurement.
{"reaction": "La(iBu)3 → La(iBu)2 + iBu", "what": "Loss of iBu from triisobutyllanthanum as a radical, in the gas", "ligands": {"iBu": "isobutyl"}, "about": "Each species is calculated as one uncharged molecule in vacuum, in its lowest form found, whatever its form in a real solid, liquid or vapour. Molecules are chosen to fill series, and some have never been made.", "series": ["Loss of iBu from M(iBu)3 as a radical, in the gas", "Loss of X from LaX3 as a radical, in the gas", "Loss of iBu from La(iBu)Z2 as a radical, in the gas"], "method": {"program": "The DFT code, in Gaussian basis sets, with all electrons and scalar relativity (X2C).", "structures": "Shapes, conformers and spins were searched with the learned potential OrbMol-v2. The lowest few of each spin were then relaxed in PBE0-D3(BJ), which also gave the harmonic vibrations. That used x2c-TZVPPall on C and H, and the energies' basis on other atoms.", "energies": "Single points on those structures, each with a search for lower electronic states, in x2c-TZVPPall (quadruple zeta from K on) with added diffuse functions, and with no counterpoise correction. Open shells are unrestricted, and so is a singlet where that lowers it. Each species has the spin that is lowest in ωB97M-V, which is the main method. ωB97M(2) is a double hybrid. Its second-order term can fail badly for a partly filled d shell, above all in the first row.", "CCSD(T)": "On restricted Hartree–Fock orbitals, in x2c-TZVPPall, plus MP2's change on going to x2c-QZVPPall with added diffuse functions. Hf to Hg instead have cc-pwCVTZ-PP and cc-pwCVQZ-PP, with core potentials. The valence is correlated, with any shells just under it, and the rest is frozen. It isn't extrapolated to a complete basis.", "thermal_terms": "An ideal gas at 1 bar, of rigid rotors with PBE0-D3(BJ)'s unscaled harmonic vibrations. The entropy of modes under about 100 cm⁻¹ is damped by Grimme's formula. Only one conformer counts, so entropies and free energies of floppy molecules are rough. All the methods share these terms, and the spin–orbit shift.", "charges_and_bond_orders": "Intrinsic charges and spin populations come from the DFT code's own form of intrinsic atomic orbitals, and bond orders are Wiberg–Mayer indices in similar orbitals.", "spin_orbit_coupling": "Its shift is that of self-consistent two-component PBE0, in a triple-zeta basis with spin–orbit core potentials on heavy atoms. A light degenerate radical has its first-order lowering instead, and a free F, Cl or Br atom has its hydride's shift plus that lowering (an atom's from the DFT code's built-in PBE atom)."}, "check_against_measurements": "This reaction counts as unchecked, as the check had too few cases like it. On 30 measured transition metals' bond enthalpies (nearly all to F, Cl or methyl, and none of them to Zr or Hf), ωB97M-V is off by a mean of 18 kJ/mol (4.8%), and passes the marks that were set beforehand.", "check_of_the_search": "Of 139 random reactions that were searched again, with 2.5 times the effort and other random starts, 0 of 263 species and 2 of 32 saddles came out over 4 kJ/mol lower. The largest fall in a barrier was 41 kJ/mol (13%). The reaction enthalpies moved by a mean of 0.1 kJ/mol (0.04%). That leaves out 1 whose repeat hadn't ended.", "doubts": ["Some of these results are doubtful; see the notes after them."], "products_less_reactants": {"enthalpy_at_298_K_kJ_per_mol": {"ωB97M-V": 288.6, "PBE0-D3(BJ)": 269.9, "r²SCAN-D4": 258.1, "ωB97M(2)": 278.4, "CCSD(T)": 279.3}, "agreement": "The 5 values agree on its sign. They span 31 kJ/mol, or 11% of ωB97M-V's.", "its_parts_kJ_per_mol": {"ωB97M-V electronic energy": 293.5, "spin–orbit shift": 0.1, "PBE0-D3(BJ) zero-point energy": -5.8, "heating to 298 K": 0.9}, "PBE0-D3(BJ)_entropy_at_298_K_J_per_mol_K": 212, "ωB97M-V_Gibbs_energy_at_1_bar_kJ_per_mol": {"298 K": 226, "500 K": 180, "700 K": 134}, "D3(BJ)_dispersion's_part_of_PBE0's_value_kJ_per_mol": 18.2}, "the_broken_bond_in_PBE0-D3(BJ)": {"ligand": "iBu", "distances_Å": {"La–C": 2.474}, "bond_order": 0.79, "relaxed_force_constant_N_per_m": 119, "ligand's_intrinsic_charge_e": -0.34, "ligand's_Bader_charge_e": -0.6, "electronic_energy_to_part_the_unrelaxed_fragments_kJ_per_mol": 314, "their_relaxation_afterwards_kJ_per_mol": {"the rest": -5, "the ligand": -36}}, "ceilings_on_the_rate": {"method": "A rough ceiling, as no path was searched: the equilibrium constant, times the rate at which the two products would rejoin if every collision of hard spheres 5 Å across did so, and at most kT/h. A barrier to rejoining, a change of spin or the need to line up makes the real rate lower, perhaps by powers of ten. It's the forward rate alone, in the high-pressure limit, so a small molecule at a reactor's pressure can be far slower, and a surface far faster. The rates aren't checked against measurements, and an error of 10 kJ/mol changes one 8-fold at 300 °C. The methods share their entropies, whose error can be tenfold too, and isn't in the spread.", "200 °C": {"log10_of_the_rate_per_s": {"ωB97M-V": -10.8, "PBE0-D3(BJ)": -8.7, "r²SCAN-D4": -7.4, "ωB97M(2)": -9.7, "CCSD(T)": -9.8}, "spread_across_methods_in_powers_of_ten": 3.4, "in_ωB97M-V": {"set_by": "the products' parting", "ΔH_kJ_per_mol": 287, "log10_of_the_prefactor_of_exp(−ΔH/RT)_per_s": 20.9}}, "300 °C": {"log10_of_the_rate_per_s": {"ωB97M-V": -5.2, "PBE0-D3(BJ)": -3.5, "r²SCAN-D4": -2.4, "ωB97M(2)": -4.2, "CCSD(T)": -4.3}, "spread_across_methods_in_powers_of_ten": 2.8, "in_ωB97M-V": {"set_by": "the products' parting", "ΔH_kJ_per_mol": 286, "log10_of_the_prefactor_of_exp(−ΔH/RT)_per_s": 20.9}}, "400 °C": {"log10_of_the_rate_per_s": {"ωB97M-V": -1.2, "PBE0-D3(BJ)": 0.2, "r²SCAN-D4": 1.1, "ωB97M(2)": -0.4, "CCSD(T)": -0.5}, "spread_across_methods_in_powers_of_ten": 2.4, "in_ωB97M-V": {"set_by": "the products' parting", "ΔH_kJ_per_mol": 284, "log10_of_the_prefactor_of_exp(−ΔH/RT)_per_s": 20.8}}}, "species": [{"species": "La(iBu)3", "name": "triisobutyllanthanum", "formula": "C12H27La", "spin": "singlet", "starts_relaxed": {"by the learned potential": 48, "by DFT, until clearly higher": 3}, "in_PBE0-D3(BJ)": {"bonds_to_the_centre": [{"ligand": "iBu", "count": 3, "distances_Å": {"La–C": 2.474}, "bond_order": 0.79, "relaxed_force_constant_N_per_m": 119, "ligand's_intrinsic_charge_e": -0.34}], "angles_degrees": {"C–La–C": [119]}, "centre's_charge_e": {"intrinsic": 1.01, "Bader": 1.81}, "dipole_moment_D": 1.11, "highest_filled_level_eV": -5.49, "orbital_gap_eV": 4.67, "zero_point_energy_kJ_per_mol": 935.1, "entropy_at_298_K_J_per_mol_K": 601, "strongest_harmonic_infrared_bands_[cm⁻¹,km/mol]": [[510, 95], [2544, 704], [3030, 191], [3098, 160], [3120, 153]], "atoms_Å": "La 0.000 0.000 0.000; C 0.746 -2.786 -3.012; C 1.153 -1.727 -1.995; C 2.511 -1.124 -2.331; C 1.074 -2.160 -0.550; H 1.456 -3.616 -2.980; H 0.726 -2.389 -4.031; H -0.243 -3.187 -2.782; H 0.410 -0.887 -2.201; H 2.797 -0.346 -1.616; H 3.278 -1.900 -2.282; H 2.528 -0.685 -3.331; H 0.413 -3.022 -0.414; H 2.060 -2.399 -0.144; C 2.212 3.195 -1.504; C 1.051 2.574 -0.738; C -0.108 3.552 -0.592; C 1.419 1.940 0.583; H 1.907 3.547 -2.494; H 3.022 2.475 -1.633; H 2.608 4.044 -0.943; H 0.668 1.785 -1.466; H 0.214 4.416 -0.005; H -0.953 3.102 -0.062; H -0.468 3.907 -1.560; H 2.485 1.694 0.640; H 1.155 2.580 1.428; C -3.056 -1.154 -1.504; C -2.737 0.189 -0.860; C -3.803 1.229 -1.178; C -2.399 0.042 0.604; H -3.164 -1.073 -2.588; H -2.280 -1.897 -1.298; H -3.990 -1.544 -1.092; H -1.835 0.575 -1.441; H -3.546 2.196 -0.741; H -3.934 1.365 -2.256; H -4.759 0.915 -0.753; H -2.869 -0.843 1.042; H -2.687 0.924 1.185"}}, {"species": "La(iBu)2", "name": "diisobutyllanthanum", "formula": "C8H18La", "spin": "doublet", "⟨S²⟩_in_ωB97M-V": 0.751, "starts_relaxed": {"by the learned potential": 36, "by DFT, until clearly higher": 3}, "in_PBE0-D3(BJ)": {"bonds_to_the_centre": [{"ligand": "iBu", "count": 2, "distances_Å": {"La–C": 2.426}, "bond_order": 0.86, "relaxed_force_constant_N_per_m": 129, "ligand's_intrinsic_charge_e": -0.29}], "angles_degrees": {"C–La–C": [102]}, "centre's_charge_e": {"intrinsic": 0.57, "Bader": 1.17}, "centre's_intrinsic_spin_population": 0.98, "dipole_moment_D": 0.42, "highest_filled_level_eV": -3.29, "orbital_gap_eV": 1.96, "zero_point_energy_kJ_per_mol": 623.0, "entropy_at_298_K_J_per_mol_K": 499, "strongest_harmonic_infrared_bands_[cm⁻¹,km/mol]": [[2500, 128], [2620, 164], [3034, 130], [3101, 86], [3119, 74]], "atoms_Å": "La 0.000 0.000 0.000; C -2.173 1.681 -3.010; C -1.112 1.837 -1.929; C -0.837 3.300 -1.617; C 0.151 1.051 -2.181; H -2.375 0.627 -3.210; H -3.114 2.161 -2.726; H -1.822 2.135 -3.940; H -1.639 1.445 -0.994; H -0.097 3.410 -0.819; H -0.435 3.798 -2.503; H -1.743 3.825 -1.307; H 1.024 1.685 -2.349; H 0.061 0.344 -3.011; C -2.827 -2.558 -0.429; C -1.649 -2.050 -1.248; C -1.724 -2.520 -2.694; C -0.320 -2.326 -0.578; H -2.794 -2.178 0.596; H -2.798 -3.649 -0.376; H -3.782 -2.259 -0.867; H -1.829 -0.933 -1.318; H -0.895 -2.118 -3.280; H -2.658 -2.212 -3.172; H -1.663 -3.610 -2.732; H 0.448 -2.647 -1.289; H -0.393 -3.066 0.223"}}, {"species": "iBu", "name": "isobutyl radical", "formula": "C4H9", "smiles": "[CH2]C(C)C", "spin": "doublet", "⟨S²⟩_in_ωB97M-V": 0.753}], "notes_on_the_results": {"doubts": ["The DFT code warned of La(iBu)2 in CCSD(T) (large singles), so that method's value is less sure."]}, "run_times": ["search over shapes, conformers and spins, with the learned potential OrbMol-v2, 3 runs (13 to 40 atoms): 25 to 807 s each on 4 vCPUs (AMD EPYC).", "PBE0-D3(BJ) relaxations and vibrations, in the DFT code, 2 runs (27 to 40 atoms): 841 to 1,363 s each on 16 vCPUs (AMD EPYC).", "single points in four functionals, with PBE0's charges and bond orders, in the DFT code, 2 runs (27 to 40 atoms): 382 to 845 s each on 16 vCPUs (AMD EPYC).", "PBE0-D3(BJ) relaxations and vibrations, in the DFT code (13 atoms): 43 s on 4 vCPUs (AMD EPYC).", "single points in four functionals, with PBE0's charges and bond orders, in the DFT code (13 atoms): 35 s on 4 vCPUs (AMD EPYC).", "PBE0 single points without and with spin–orbit coupling, in the DFT code (40 atoms): 40 s on 16 vCPUs (AMD EPYC).", "CCSD(T) in a triple-zeta basis, and MP2 in a quadruple-zeta one, in the DFT code, 2 runs (27 to 40 atoms): 115 to 161 s each on one H200.", "PBE0 single points without and with spin–orbit coupling, in the DFT code (27 atoms): 292 s on 8 vCPUs (AMD EPYC).", "PBE0 single points without and with spin–orbit coupling, in the DFT code (13 atoms): 27 s on 4 vCPUs (AMD EPYC).", "CCSD(T) in a triple-zeta basis, and MP2 in a quadruple-zeta one, in the DFT code (13 atoms): 80 s on 8 vCPUs (AMD EPYC).", "PBE0-D3(BJ) single points of the two unrelaxed fragments, in the DFT code (27 atoms): 48 s on 16 vCPUs (AMD EPYC)."]}